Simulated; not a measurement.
{"formula": "Zn", "space_group": "R-3m", "property": "electric field gradients and quadrupole couplings", "method": {"name": "r²SCAN", "program": "dft", "known_error": "In our tests on 74 crystals, 83 quadrupole couplings of various elements lay typically 10% from the measured ones, and within 25% four times in five, though small ones can be far off."}, "notes": ["The gradients are for atoms at rest. Vzz is the tensor's principal value of largest size. A coupling is the size of eQVzz/h, for the isotope's tabulated quadrupole moment Q (Stone, IAEA, INDC(NDS)-0833, 2021). A site's number counts its element's sites in the structure's order."], "values": {"sites": {"Zn1": {"Vzz_1e21_V_per_m2": 5.77, "asymmetry": 0.0, "Vzz_axis": "along c", "isotope": "67Zn", "quadrupole_coupling_size_MHz": 17.0, "highest_NQR_line_MHz": 5.1}, "Zn2": {"Vzz_1e21_V_per_m2": 5.68, "asymmetry": 0.0, "Vzz_axis": "along c", "isotope": "67Zn", "quadrupole_coupling_size_MHz": 16.8, "highest_NQR_line_MHz": 5.03}}}, "structure": {"cell": {"a": 2.593, "c": 22.573}, "sites": [["Zn", "3a", 0, 0, 0], ["Zn", "6c", 0, 0, 0.2217]], "relaxed_in": "r²SCAN", "starting_structure": "a calculated one from the Open Quantum Materials Database"}, "ground_state": {"method": "r²SCAN", "program": "dft", "energy_above_hull_meV_per_atom": 7, "magnetic_order": "none"}, "notes_on_the_results": {"notes": ["The remaining notes are on the crystal's structure and ground state.", "Another structure of this formula, a measured one (COD 9008522) in space group P6_3/mmc, lies 7 meV per atom below the crystal."]}, "run_times": {"this_property": ["r²SCAN single point with electric field gradients (3 atoms, 24,500 k-points): 7 s on 16 vCPUs (AMD EPYC).", "r²SCAN single point with electric field gradients (3 atoms, 10,000 k-points): 55 s on 4 vCPUs (Intel Xeon).", "Together these used 5.5 vCPU-minutes."]}}